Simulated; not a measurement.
{"title": "Solution and diffusion of C in amorphous W₂N", "host": "amorphous W₂N", "guest": "C", "method": "Plane-wave PAW DFT in VASP 6.6.1, as means over periodic cells of 100 to 120 atoms that learned potentials quenched. The learned potential PET-MAD-S 1.6 mapped the guest's sites and hops. r²SCAN chose among them, and relaxed the lowest site and the highest saddle. PBEsol and RPBE are single points on those structures, scaled to their own volumes of the host, and may themselves prefer others. The searches, relaxations and vibrations used 400 eV, the k-point (¼, ¼, ¼), Gaussian smearing of 0.15 eV and, for most elements, cheaper PAW files. The final single points used 500 eV, a shifted 2×2×2 mesh and smearing of 0.1 eV, extrapolated to none, with the files C_GW_new, N_GW_new, W_sv. Atoms were moved without spin. r²SCAN's final run was repeated from starting moments for the glass alone, and for another structure if that or a rough test of its own gained over 0.01 eV. The lower counts, and the other methods have no spin. r²SCAN favours moments, so a few μB in a cell needn't mean that the real glass is magnetic. The potential's own forces on the glass alone were subtracted from it, and we added weak springs against the glass's rearrangements, which it puts too low. Sites and tops were ranked by DFT's single points, less the potential's estimate of their further relaxation, and it also chose the steps of DFT's relaxations. The highest saddle was converged on DFT's forces, has a negative curvature along its mode, and was relaxed to both sides. The energies of the other sites and tops are r²SCAN's single points at structures that the potential relaxed, and so are too high, and can lie over the converged saddle. The chain's neighbours and jumps are all the potential's, and its sample of places is spread evenly over the potential's ranking.", "lab_check": "This sort of case hasn't been checked against measurements. For H in metallic glasses, the same calculation mostly gave barriers that were too high, by 30 to 80%, and too low a D.", "known_errors": "Six cells with H, O or F were repeated in r²SCAN in four ways: on a 3×3×3 mesh, at 600 eV with more exact PAW files, relaxed on the final settings, and in a second program (our DFT code). The activation energy of diffusion moved by at most 0.08 eV or 6%, and the solution energy by at most 0.03 eV or 14% for H, and 0.11 eV or 3% for O and F. The search can err by more. A harder map, from another seed, changed neither energy in three cells with H. In six with O or F it left the solution energy alone, and changed the activation energy by −7 to +3%, or once by −13% through a fall of the glass's own. In three with Cl it moved the solution energy by −0.9 to +0.2 eV (up to 70%), and the activation energy by −8 to +39%. Relaxing four more sites in DFT gave a lower total energy in 2 of 12 cells with O or F, by 8 and 24% of the activation energy, perhaps through falls of the glass's own. No other guest had these tests. They came before a further search, with the guest in each host atom's place, which a cell names if it had it. Between the cells of one glass, the activation energy of diffusion has a standard deviation of about 15%. The solution energy's is 0.06 eV for H in alloys and 0.2 eV in nitrides and carbides (of a typical 0.4 eV), 0.2 to 0.3 eV for N, O and F (about 10%), 0.3 to 0.4 eV for B, C and Cl (35 to 50%), and 0.2, 0.45 and 0.7 eV for He, S and Ar (about 20%). Br's is 0.7 eV, as large as its typical value. A smaller difference between two hosts may be chance.", "the_host": {"cells": "3 periodic cells with no surface, chosen from four or five for a low energy and no strong Bragg peak, though so small a cell can be partly ordered or demixed. Learned potentials quenched them from the melt (PET-MAD-S 1.6 at about 300 K/ps), with springs to keep hot anions from pairing. The learned PET-MAD-S 1.6 annealed each briefly and kept whichever of 520 or more local disturbances, swaps of unlike atoms among them, lowered it, and r²SCAN relaxed it to about zero stress, in our DFT code, which also gave its density and modulus. Such a glass can still settle further, and a deposited film can be more porous, less pure or crystalline.", "atoms_in_a_cell": {"N": 36, "W": 72}, "density_g_cm3": 16.05, "rough_bulk_modulus_GPa": 280.0}, "definitions": "The guest is one added, neutral atom in a cell of fixed size. No atom is taken out, so a slow reaction with the film could end lower. Its solution energy is that of the lowest site found, over the glass and one atom's share of diamond, in the same method. The activation energy of permeation is that of the highest saddle on the lowest chain of hops found that repeats without end, in whichever direction is easiest, from the same zero, and can be negative. That of diffusion is the difference of the two. Both are for a dilute guest that has found the lowest site, with no pores, surfaces or other guests, and none of the three includes vibrations. A chain restores the glass once in each period, so any easier way that leaves it changed, as by trading places with its atoms, is missed. Sites at which the potential shows that the glass has had a fall of its own aren't used. Where DFT still finds that the glass's moves at the site or the saddle lower it without the guest, that energy counts from the lower glass. The guest's own damage can hide such a fall, and none is taken out of the total energies of the chain and the other places. Vibrations are the guest's own, harmonic, with the host held, and at the saddle the two highest count. All three can be real there, since the unstable mode also moves the host. A zero-point term is to be added to its energy. D can be off by several orders of magnitude, and by most when cold. It's the chain's mean squared jump times the quantum harmonic rate from the lowest site over the highest saddle, with no tunnelling, no other sites filled and no other saddles. Its mean over the cells is geometric. A partial volume comes from the rise in pressure and the host's rough bulk modulus, and so does the estimated change at a relaxed volume, which isn't included in any value. Neighbours are at most 15% farther than the nearest atom, or 28% once each distance is divided by the sum of the two covalent radii. atoms_near gives the x, y and z from the guest, in Å, of the atoms within 3.4 Å. Charges are Bader's.", "means_over_the_cells": {"solution_energy_eV": {"r²SCAN": -0.96, "PBEsol": -1.05, "RPBE": -0.93}, "activation_energy_of_permeation_eV": {"r²SCAN": 2.04, "PBEsol": 1.97}, "activation_energy_of_diffusion_eV": {"r²SCAN": 3.0, "PBEsol": 3.02, "RPBE": 2.84}, "zero-point_terms_eV": {"r²SCAN": {"activation_energy_of_diffusion": -0.02}}, "log10_of_D_in_m²_per_s": {"25 °C": {"r²SCAN": -57.3, "PBEsol": -57.6, "RPBE": -54.5, "spread": 3.0}, "100 °C": {"r²SCAN": -47.1, "PBEsol": -47.3, "RPBE": -44.9, "spread": 2.4}, "400 °C": {"r²SCAN": -29.0, "PBEsol": -29.1, "RPBE": -27.8, "spread": 1.3}}}, "methods_agree_on_the_sign_of": {"solution_energy": true, "activation_energy_of_permeation": true}, "methods'_spread_as_a_%_of_the_activation_energy_of_diffusion": 6, "by_cell": {"cell 1": {"search": "On the potential, 220 starts, 100 shakes of the lower sites and 744 rough paths gave sites at 156 places over 1 Å apart, and 39 saddles. No saddles were found to join 11 of the paths that were refined, which count by their highest points. Of its 231 minima, 1 wasn't used, as the glass there had made a move that, on the potential, also lowers it without the guest. In its further search for the lowest site, 1077 starts had the guest in a host atom's place, and that atom in a hole beside it.", "solution_energy_eV": {"r²SCAN": -0.86, "PBEsol": -0.95, "RPBE": -0.84}, "activation_energy_of_permeation_eV": {"PBEsol": 2.14, "RPBE": 2.07}, "activation_energy_of_diffusion_eV": {"r²SCAN": 3.1, "PBEsol": 3.09, "RPBE": 2.9}, "r²SCAN": {"lowest_site": {"neighbours_Å": "W 2.11, W 2.14, W 2.15, W 2.21, W 2.21, W 2.21", "charge_e": -1.66, "cell's_moment_μB": {"with_the_guest": 0.0, "glass_alone": 0.0}, "wavenumbers_per_cm": "536, 627, 717", "partial_volume_Å³": 4.5, "estimated_change_at_a_relaxed_volume_eV": -0.04, "host's_largest_move_Å": "N 3.10", "without_the_guest": "the glass relaxes to another state, at -0.25 eV on the searches' settings", "atoms_near": "W 1.56 0.16 1.40; W -0.22 -2.10 -0.35; W -0.08 2.12 -0.38; W 1.06 -0.01 -1.94; W -1.89 0.24 -1.12; W -1.31 -0.59 1.68; N -2.98 -0.30 0.40; N 1.51 2.06 -1.74; W -0.22 2.05 2.30; N 3.12 0.80 0.31; W 0.92 -2.49 1.94; N 2.70 -1.37 -1.55"}, "highest_saddle": {"neighbours_Å": "W 1.97, W 2.05, W 2.13, W 2.13, W 2.13", "charge_e": -1.43, "cell's_moment_μB": {"with_the_guest": 0.0, "glass_alone": 0.0}, "wavenumbers_per_cm": "372, 636, 870", "partial_volume_Å³": 8.1, "estimated_change_at_a_relaxed_volume_eV": -0.12, "host's_largest_move_Å": "W 0.43", "without_the_guest": "the glass relaxes back", "atoms_near": "W 1.88 0.45 0.36; W -1.88 0.78 0.17; W -0.39 -1.07 1.80; W -0.80 -1.78 -0.83; W 0.26 1.00 -1.86; N -1.63 -0.04 -1.83; W -0.03 1.52 2.59; W 1.43 -2.57 0.70; W 2.19 -1.49 -1.82; W -0.53 3.19 0.14"}, "total_energies_over_the_lowest_site's_on_the_searches'_settings_eV": {"an_even_sample_of_the_places": [["7 W", 1.67], ["5 W", 2.49], ["6 W", 2.75], ["5 W", 3.13], ["1 N, 4 W", 3.45], ["1 N, 4 W", 3.62], ["5 W", 4.13], ["1 N, 4 W", 4.09], ["2 N, 3 W", 4.38], ["2 N, 2 W", 5.0]], "one_period_of_the_chain": [{"from": "5 W", "site_eV": 2.34, "jump_Å": 2.6, "through": "5 W", "converged_saddle_eV": 3.36}, {"from": "7 W", "site_eV": 1.76, "jump_Å": 0.0, "through": "7 W", "top_eV": 2.36}, {"from": "7 W", "site_eV": 1.65, "jump_Å": 2.0, "through": "5 W", "top_eV": 2.22}, {"from": "5 W", "site_eV": 2.28, "jump_Å": 3.0, "through": "5 W", "top_eV": 3.18}, {"from": "6 W", "site_eV": 1.96, "jump_Å": 0.0, "through": "6 W", "top_eV": 2.71}, {"from": "6 W", "jump_Å": 2.1, "through": "5 W", "top_eV": 3.44}, {"from": "5 W", "site_eV": 2.7, "jump_Å": 0.9, "through": "5 W", "top_eV": 2.85}, {"from": "6 W", "site_eV": 2.78, "jump_Å": 1.5, "through": "5 W", "top_eV": 3.25}, {"from": "6 W", "site_eV": 2.66, "jump_Å": 1.0, "through": "5 W", "top_eV": 2.71}, {"from": "5 W", "site_eV": 2.46, "jump_Å": 1.7, "through": "5 W", "top_eV": 2.46}, {"from": "6 W", "site_eV": 1.02, "jump_Å": 2.1, "through": "5 W", "rough_path's_top_eV": 1.69}, {"from": "6 W", "site_eV": 1.3, "jump_Å": 1.4, "through": "7 W", "top_eV": 1.83}, {"from": "6 W", "site_eV": 1.32, "jump_Å": 3.1, "through": "4 W", "converged_saddle_eV": 3.33}, {"from": "5 W", "site_eV": 2.49, "jump_Å": 1.7, "through": "4 W", "top_eV": 3.02}, {"from": "4 W", "site_eV": 2.78, "jump_Å": 0.9, "saddle": "none on the potential"}, {"from": "5 W", "site_eV": 2.43, "jump_Å": 2.9, "through": "5 W", "rough_path's_top_eV": 2.88}]}}}, "cell 2": {"search": "On the potential, 220 starts, 100 shakes of the lower sites and 786 rough paths gave sites at 153 places over 1 Å apart, and 67 saddles. No saddles were found to join 22 of the paths that were refined, which count by their highest points. In its further search for the lowest site, 1119 starts had the guest in a host atom's place, and that atom in a hole beside it.", "solution_energy_eV": {"r²SCAN": -0.62, "PBEsol": -0.71, "RPBE": -0.61}, "activation_energy_of_permeation_eV": {"PBEsol": 1.87, "RPBE": 1.79}, "activation_energy_of_diffusion_eV": {"r²SCAN": 2.53, "PBEsol": 2.58, "RPBE": 2.4}, "r²SCAN": {"lowest_site": {"neighbours_Å": "W 2.04, W 2.10, W 2.21, W 2.30, W 2.30, W 2.37", "charge_e": -1.52, "cell's_moment_μB": {"with_the_guest": 0.0, "glass_alone": 0.0}, "wavenumbers_per_cm": "402, 511, 719", "partial_volume_Å³": 4.5, "estimated_change_at_a_relaxed_volume_eV": -0.06, "host's_largest_move_Å": "N 1.19", "without_the_guest": "the glass relaxes to another state, at -0.63 eV on the searches' settings"}, "highest_saddle": {"neighbours_Å": "W 1.92, W 1.99, W 2.01", "charge_e": -1.16, "cell's_moment_μB": {"with_the_guest": 0.0, "glass_alone": 0.0}, "wavenumbers_per_cm": "94, 615, 855", "partial_volume_Å³": 7.9, "estimated_change_at_a_relaxed_volume_eV": -0.13, "host's_largest_move_Å": "N 0.26", "without_the_guest": "the glass relaxes to another state, at -0.05 eV on the searches' settings", "atoms_near": "W -1.69 0.36 0.84; W 1.75 0.95 0.06; W 0.49 -1.84 0.64; N 0.55 1.56 -1.70; N 2.46 -1.04 0.42; W 0.43 -0.33 -2.87; W -1.58 1.72 -1.79; W 0.90 0.13 2.83; W -2.23 -0.80 -2.00; N 2.02 1.78 1.86; W 2.55 -1.38 -1.60"}, "total_energies_over_the_lowest_site's_on_the_searches'_settings_eV": {"an_even_sample_of_the_places": [["7 W", 1.97], ["6 W", 2.49], ["6 W", 2.8], ["5 W", 3.13], ["1 N, 4 W", 3.42], ["1 N, 6 W", 3.8], ["1 N, 6 W", 3.69], ["5 W", 3.7], ["1 N, 3 W", 4.46], ["1 N, 4 W", 5.0]], "one_period_of_the_chain": [{"from": "6 W", "site_eV": 1.37, "jump_Å": 2.3, "through": "3 W", "converged_saddle_eV": 3.12}, {"from": "4 W", "site_eV": 3.0, "jump_Å": 0.2, "saddle": "none on the potential"}, {"from": "5 W", "site_eV": 3.06, "jump_Å": 0.5, "saddle": "none on the potential"}, {"from": "5 W", "site_eV": 3.05, "jump_Å": 1.7, "through": "6 W", "top_eV": 3.14}, {"from": "6 W", "site_eV": 2.76, "jump_Å": 1.4, "through": "5 W", "rough_path's_top_eV": 2.69}, {"from": "6 W", "site_eV": 2.06, "jump_Å": 2.8, "through": "4 W", "rough_path's_top_eV": 2.92}, {"from": "5 W", "site_eV": 1.05, "jump_Å": 0.0, "saddle": "none on the potential"}, {"from": "5 W", "site_eV": 1.05, "jump_Å": 3.2, "through": "5 W", "top_eV": 2.55}, {"from": "6 W", "site_eV": 1.9, "jump_Å": 1.5, "through": "5 W", "top_eV": 2.23}, {"from": "6 W", "site_eV": 2.18, "jump_Å": 0.1, "saddle": "none on the potential"}, {"from": "6 W", "site_eV": 1.77, "jump_Å": 0.1, "through": "6 W", "top_eV": 2.27}, {"from": "6 W", "site_eV": 1.92, "jump_Å": 0.0, "through": "6 W", "top_eV": 1.87}, {"from": "6 W", "site_eV": 1.83, "jump_Å": 2.4, "through": "4 W", "rough_path's_top_eV": 2.59}, {"from": "5 W", "site_eV": 1.8, "jump_Å": 0.1, "through": "5 W", "top_eV": 2.89}, {"from": "5 W", "site_eV": 1.8, "jump_Å": 0.6, "through": "1 N, 5 W", "top_eV": 2.8}, {"from": "1 N, 4 W", "site_eV": 2.06, "jump_Å": 2.3, "through": "1 N, 5 W", "rough_path's_top_eV": 2.88}, {"from": "6 W", "site_eV": 0.86, "jump_Å": 0.0, "through": "6 W", "top_eV": 1.02}, {"from": "6 W", "site_eV": 1.07, "jump_Å": 0.0, "through": "6 W", "top_eV": 1.19}, {"from": "6 W", "site_eV": 1.12, "jump_Å": 0.1, "through": "6 W", "top_eV": 1.65}, {"from": "6 W", "site_eV": 1.72, "jump_Å": 0.0, "through": "6 W", "top_eV": 1.74}]}}}, "cell 3": {"search": "On the potential, 220 starts, 100 shakes of the lower sites and 316 rough paths gave sites at 149 places over 1 Å apart, and 42 saddles. No saddles were found to join 5 of the paths that were refined, which count by their highest points. In its further search for the lowest site, 1129 starts had the guest in a host atom's place, and that atom in a hole beside it.", "solution_energy_eV": {"r²SCAN": -1.4, "PBEsol": -1.49, "RPBE": -1.34}, "activation_energy_of_permeation_eV": {"r²SCAN": 1.97, "PBEsol": 1.9, "RPBE": 1.87}, "activation_energy_of_diffusion_eV": {"r²SCAN": 3.38, "PBEsol": 3.39, "RPBE": 3.21}, "r²SCAN": {"lowest_site": {"neighbours_Å": "W 2.12, W 2.14, W 2.16, W 2.17, W 2.18, W 2.19", "charge_e": -1.68, "cell's_moment_μB": {"with_the_guest": 0.0, "glass_alone": 0.0}, "wavenumbers_per_cm": "557, 607, 645", "partial_volume_Å³": 4.0, "estimated_change_at_a_relaxed_volume_eV": -0.05, "host's_largest_move_Å": "W 0.14", "without_the_guest": "the glass relaxes back", "atoms_near": "W 1.14 0.38 1.75; W -0.74 -1.05 -1.71; W -0.41 2.12 -0.15; W -1.62 -0.59 1.31; W 1.73 0.47 -1.24; W 1.00 -1.94 0.18; N 2.35 -1.24 1.64; W -2.80 0.64 -1.36; N -0.27 -2.96 -1.29"}, "highest_saddle": {"neighbours_Å": "W 2.04, W 2.05, W 2.09, W 2.13, W 2.50", "charge_e": -1.4, "cell's_moment_μB": {"with_the_guest": 0.0, "glass_alone": 0.0}, "wavenumbers_per_cm": "135, 678, 728", "partial_volume_Å³": 7.2, "estimated_change_at_a_relaxed_volume_eV": -0.1, "host's_largest_move_Å": "W 0.66", "without_the_guest": "the glass relaxes to another state, at +0.00 eV on the searches' settings", "atoms_near": "W -0.72 -1.76 0.75; W -0.67 -0.11 -1.93; W 1.80 0.81 -0.69; W 0.11 1.33 1.67; W 1.56 -1.75 -0.87; N -0.35 -0.60 2.51; W -2.48 0.64 0.68; N 0.59 1.45 -2.15; N -2.58 0.13 -1.29; W 1.55 -1.16 2.65"}, "total_energies_over_the_lowest_site's_on_the_searches'_settings_eV": {"an_even_sample_of_the_places": [["6 W", 1.65], ["6 W", 2.54], ["5 W", 2.5], ["1 N, 4 W", 2.98], ["4 W", 3.49], ["1 N, 4 W", 3.83], ["1 N, 4 W", 4.25], ["1 N, 4 W", 4.38], ["2 N, 3 W", 5.07], ["2 N, 4 W", 5.61]], "one_period_of_the_chain": [{"from": "5 W", "site_eV": 1.78, "jump_Å": 2.4, "through": "4 W", "converged_saddle_eV": 3.32}, {"from": "6 W", "site_eV": 1.9, "jump_Å": 0.2, "through": "6 W", "top_eV": 1.96}, {"from": "6 W", "site_eV": 2.13, "jump_Å": 2.4, "through": "3 W", "rough_path's_top_eV": 3.5}, {"from": "4 W", "site_eV": 2.25, "jump_Å": 0.2, "saddle": "none on the potential"}, {"from": "4 W", "site_eV": 2.36, "jump_Å": 1.1, "through": "4 W", "top_eV": 2.76}, {"from": "6 W", "site_eV": 2.27, "jump_Å": 1.2, "through": "5 W", "top_eV": 2.41}, {"from": "7 W", "site_eV": 2.29, "jump_Å": 1.4, "through": "5 W", "top_eV": 2.94}, {"from": "6 W", "site_eV": 2.44, "jump_Å": 1.5, "through": "4 W", "top_eV": 2.48}, {"from": "7 W", "site_eV": 0.67, "jump_Å": 2.2, "through": "5 W", "top_eV": 1.37}, {"from": "6 W", "site_eV": 0.14, "jump_Å": 2.7, "through": "4 W", "top_eV": 3.05}, {"from": "5 W", "site_eV": 2.5, "jump_Å": 1.0, "through": "5 W", "top_eV": 2.68}, {"from": "6 W", "site_eV": 2.59, "jump_Å": 1.3, "through": "5 W", "top_eV": 2.55}, {"from": "6 W", "site_eV": 1.56, "jump_Å": 1.1, "through": "5 W", "top_eV": 2.22}, {"from": "5 W", "site_eV": 2.26, "jump_Å": 1.2, "through": "5 W", "top_eV": 3.16}, {"from": "5 W", "site_eV": 3.15, "jump_Å": 2.3, "through": "4 W", "top_eV": 3.09}, {"from": "5 W", "site_eV": 1.33, "jump_Å": 1.1, "through": "6 W", "top_eV": 1.58}, {"from": "6 W", "site_eV": 1.69, "jump_Å": 0.5, "through": "4 W", "top_eV": 1.76}, {"from": "4 W", "site_eV": 1.73, "jump_Å": 0.8, "saddle": "none on the potential"}, {"from": "7 W", "site_eV": 1.96, "jump_Å": 0.7, "through": "6 W", "top_eV": 1.94}]}}}}, "doubts": ["Some of these results are doubtful; see the notes after them."], "notes_on_the_results": {"doubts": ["In cell 1, some or all of the glass's moves at the lowest site lead, without the guest, to a state 0.33 eV lower in r²SCAN. That energy counts from the lower glass, and the values that rest on it are unsure by as much.", "In cell 1, at the lowest site one of the host's N atoms has moved 3.1 Å, to another place. The search can miss lower sites of that sort, and the way to this one wasn't calculated.", "In cell 2, some or all of the glass's moves at the lowest site lead, without the guest, to a state 0.60 eV lower in r²SCAN. That energy counts from the lower glass, and the values that rest on it are unsure by as much."]}, "run_times": ["r²SCAN relaxation of the glass alone, in VASP, 3 runs (108 atoms): 594 to 3,598 s each on 16 vCPUs (Intel Xeon).", "a map of the guest's sites and hops on the learned potential PET-MAD-S 1.6, 3 runs (109 atoms): 4,106 to 6,014 s each on 32 vCPUs (AMD EPYC, Intel Xeon).", "r²SCAN single points, relaxations and vibrations at the guest's sites, in VASP, 9 runs (109 atoms): 585 to 2,914 s each on 32 vCPUs (AMD EPYC, Intel Xeon).", "final r²SCAN single point without spin, in VASP, 13 runs (108 to 109 atoms): 782 to 3,084 s each on 32 vCPUs (AMD EPYC, Intel Xeon).", "final r²SCAN single point with spin, in VASP, 3 runs (108 atoms): 2,377 to 2,648 s each on 32 vCPUs (AMD EPYC, Intel Xeon).", "r²SCAN single points with and without spin, in VASP, 10 runs (108 to 109 atoms): 566 to 834 s each on 16 vCPUs (AMD EPYC, Intel Xeon).", "final PBEsol single point without spin, in VASP, 13 runs (108 to 109 atoms): 385 to 609 s each on 32 vCPUs (AMD EPYC, Intel Xeon).", "final RPBE single point without spin, in VASP, 13 runs (108 to 109 atoms): 516 to 977 s each on 32 vCPUs (AMD EPYC, Intel Xeon).", "r²SCAN relaxation of the glass with its guest taken out, in VASP, 27 runs (108 atoms): 501 to 1,734 s each on 16 vCPUs (AMD EPYC, Intel Xeon).", "r²SCAN single points, saddles and vibrations along the guest's chains of hops, in VASP, 3 runs (109 atoms): 6,864 to 11,425 s each on 32 vCPUs (Intel Xeon).", "the guest in the host's atoms' places, on the learned potential PET-MAD-S 1.6, 3 runs (109 atoms): 1,436 to 1,464 s each on 32 vCPUs (AMD EPYC).", "r²SCAN single points of the guest's gas or crystal, in VASP (2 atoms): 66 s on 16 vCPUs (AMD EPYC).", "PBEsol single points of the guest's gas or crystal, in VASP (2 atoms): 42 s on 16 vCPUs (AMD EPYC).", "RPBE single points of the guest's gas or crystal, in VASP (2 atoms): 51 s on 16 vCPUs (AMD EPYC)."]}